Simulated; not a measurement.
{"formula": "Gd2O2ICl", "space_group": "P4mm", "property": "magnetic ground state among collinear orders", "method": {"name": "r²SCAN+rVV10", "program": "dft", "known_error": "On compounds whose moments are Gd's in our tests, it told rightly whether a magnet has a net moment or is an antiferromagnet in 74 of 88, and gave a net moment to 14 of the 68 antiferromagnets. Its competing phases and elements may have used any of our builds. Put on one zero, their energies agreed within 0.13 meV per atom in nine of ten, but about one magnetic run in fifty ended in another state."}, "notes": ["The moments are spins alone, and a site's is that within a sphere whose radius is about 0.4 of its atom's shortest bond.", "A label such as Gd1 counts that element's sites, in the structure's order.", "The values with spin–orbit coupling rest on a further run, with no atom moved and the spins started along c. All the others leave it out.", "The gap in r²SCAN+rVV10 is typically 20 to 30% too narrow, by our tests.", "With spin–orbit coupling a gap in r²SCAN+rVV10 is usually too narrow, so it needn't be nearer the real one than the gap without."], "caution": "Some of these results are doubtful; see the notes after them.", "structure": {"cell": {"a": 3.913, "c": 8.128}, "sites": [["Gd", "1a", 0, 0, 0], ["Gd", "1b", 0.5, 0.5, 0.2821], ["O", "2c", 0.5, 0, 0.1441], ["I", "1a", 0, 0, 0.5158], ["Cl", "1b", 0.5, 0.5, 0.8352]], "relaxed_in": "r²SCAN+rVV10", "starting_structure": "a calculated one, made by putting other elements into a structure from the Materials Project or the Crystallography Open Database and relaxing it with the learned potential PET-OMat"}, "values": {"magnetic_order": "ferrimagnetic", "kind_of_order_is_decided_in_this_method": false, "net_moment_μB_per_formula_unit": 0.0, "site_moments_μB": {"Gd1": 6.86, "Gd2": -6.84}, "with_spin_orbit": {"sizes_of_spin_moments_μB": {"Gd": 6.82}}, "without_it_on_the_same_k_points": {"sizes_of_spin_moments_μB": {"Gd": 6.85}}, "list_of_orders": [{"order": "spins opposed in all of the Gd1–Gd2 pairs at 3.60 Å, none of the Gd1–Gd1 pairs at 3.91 Å and none of the Gd1–Gd2 pairs at 6.46 Å", "energy_meV_per_magnetic_atom": -4.8}, {"order": "the ground state's order (spins opposed in all of the Gd1–Gd2 pairs at 3.60 Å, none of the Gd1–Gd1 pairs at 3.91 Å and all of the Gd1–Gd2 pairs at 6.46 Å)", "energy_meV_per_magnetic_atom": -4.8}, {"order": "spins opposed in half of the Gd1–Gd2 pairs at 3.60 Å, all of the Gd1–Gd1 pairs at 3.91 Å and half of the Gd1–Gd2 pairs at 6.46 Å", "energy_meV_per_magnetic_atom": -4.1}, {"order": "parallel spins", "energy_meV_per_magnetic_atom": 0}]}, "ground_state": {"method": "r²SCAN+rVV10", "program": "dft", "energy_above_hull_meV_per_atom": 25}, "notes_on_the_results": {"notes": ["By their coarse meshes of k-points, the list's energies can be several meV off.", "The crystal's relaxation moved far from the starting structure.", "The magnetic order is undecided, since the lowest states are too close to rank with confidence. One of them has a net moment of 7.0 μB per formula unit, and the values are for another. Its opposed Gd moments are equal, as in an antiferromagnet, and it counts as ferrimagnetic only because no symmetry relates their sites. Spins are opposed in all of the Gd1–Gd2 pairs at 3.59 Å and in none of the Gd1–Gd1 pairs at 3.91 Å.", "This is the lowest state found from 13 collinear starts. The list's distances and energies, per Gd, are from rougher runs with fewer k-points, on the structure relaxed from parallel spins. With the two compared states relaxed and with the full k-points, this state lies 4.8 meV per Gd below parallel spins. The list leaves out further states, from −3.5 up."]}}